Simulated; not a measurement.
{"material": "amorphous SiZnO₃ on 4H-SiC", "family": "amorphous insulators on GaN and silicon carbide", "design": {"channel": "4H-SiC", "host": "Si", "guest": "Zn", "share": 0.5, "nitrogen": 0}, "what": "one periodic stack of amorphous SiZnO₃ and 4H-SiC(0001), with two interfaces", "formula": "Zn23C120H24O81Si143", "method": "Quenched from the melt with the learned potential PET-MAD, and partly relaxed in r²SCAN with the channel's inner planes held. The barriers use this stack's line-up, HSE06 edges for the channel, and dielectric-dependent PBE0 edges for the vibrating glass. The channel is two mirrored halves, whose backs are capped with hydrogen and face each other across a gap.", "check_against_measurements": {"summary": "Barriers for holes were compared with 18 photoemission values from three groups, mostly of simple oxides on GaN. A change of insulator within one group's values was 0.63 eV off, against 1.03 eV for predicting no change, but among the metal oxides alone it was hardly better than predicting no change. Barriers for electrons failed the same check (1.6 eV off, no better than no change), and oxynitrides, the interface's own dipole and the other properties are unchecked.", "properties": {"barrier for holes": {"bar": "missed, with an error in a change of 0.63 eV, where 0.5 was allowed and predicting no change gives 1.03", "least_change_taken_as_resolved": "0.65 eV"}}, "failed": {"barrier for electrons": "an error in a change of 1.63 eV, against a bar of 0.50 and 1.60 for predicting no change"}}, "known_limit": "Against 12 measured cases on GaN and SiC, ten of this method's conduction edges were within about 0.8 eV, as often high as low. MgO's was about 3 eV too low, and that of an oxide of Al and Ti 1.5 eV too high. So a change in the barrier for electrons between insulators was no better than predicting none.", "caveats": ["By our own rule, a cell is partly crystallised if its cations' strongest Bragg peak is over half a perfect crystal's. Glassy ones have 0.15 to 0.4 of it, and some lie between.", "The hybrid's gaps of these glasses can miss those of real films by about 2 eV either way. Silica's is 9.9 eV against a measured 8.9 (Afanas'ev and Stesmans, 2000), and MgO's barriers on GaN are 2.3 eV for holes and 0.1 for electrons, against a measured 1.2 and 2.8 (Supardan and colleagues, 2019)."], "against_photoemission": "This very pair wasn't compared. In the check's SiO₂ on 4H-SiC, the insulator's conduction edge over the channel's valence edge is 0.13 eV above one group's measured value, and the barrier for holes is 0.88 eV above one group's measured value. This design may miss by another amount.", "quench_ps": 13.8, "partly_crystallised": false, "strongest_bragg_peak_of_the_cations": 0.193, "barriers_ev": {"electrons": -0.202, "holes": 3.471}, "r2scan_gap_at_one_k_point_ev": 1.861, "largest_force_left_ev_angstrom": 0.062, "structure_from_learned_potential": {"lattice_angstrom": [[9.228, 5.328, 0.0], [-9.228, 5.328, 0.0], [0.0, 0.0, 47.664]], "sites_fractional": [["Si", 0.996, 0.4998, 0.5761], ["Si", 0.1665, 0.8357, 0.5752], ["Si", 0.0028, 0.0038, 0.5752], ["Si", 0.17, 0.3357, 0.5743], ["Si", 0.3366, 0.6698, 0.5745], ["Si", 0.3361, 0.1692, 0.5735], ["Si", 0.5008, 0.4989, 0.572], ["Si", 0.6714, 0.837, 0.5753], ["Si", 0.5023, 0.0035, 0.5759], ["Si", 0.6649, 0.3355, 0.5737], ["Si", 0.8337, 0.6718, 0.5757], ["Si", 0.8339, 0.1731, 0.5765], ["C", 0.1656, 0.6664, 0.5629], ["C", 0.3341, 0.0012, 0.5616], ["C", 0.1689, 0.1692, 0.5614], ["C", 0.3349, 0.5025, 0.5611], ["C", 0.504, 0.8364, 0.562], ["C", 0.5004, 0.3339, 0.5595], ["C", 0.6677, 0.6691, 0.5615], ["C", 0.8351, 0.0058, 0.5629], ["C", 0.6685, 0.1701, 0.562], ["C", 0.833, 0.5041, 0.5623], ["C", 0.9999, 0.835, 0.5618], ["C", 0.0015, 0.3361, 0.5624], ["Si", 0.1661, 0.6664, 0.5227], ["Si", 0.3334, 0.0, 0.5223], ["Si", 0.1668, 0.1667, 0.522], ["Si", 0.3334, 0.5005, 0.5217], ["Si", 0.501, 0.8341, 0.5224], ["Si", 0.5, 0.333, 0.521], ["Si", 0.6672, 0.6674, 0.5219], ["Si", 0.8333, 0.0014, 0.5227], ["Si", 0.6669, 0.1668, 0.5224], ["Si", 0.8336, 0.5012, 0.5224], ["Si", 0.9999, 0.8334, 0.5224], ["Si", 0.9999, 0.3336, 0.5225], ["C", 0.1667, 0.5, 0.509], ["C", 0.3333, 0.8333, 0.509], ["C", 0.1667, 1.0, 0.509], ["C", 0.3333, 0.3333, 0.509], ["C", 0.5, 0.6667, 0.509], ["C", 0.5, 0.1667, 0.509], ["C", 0.6667, 0.5, 0.509], ["C", 0.8333, 0.8333, 0.509], ["C", 0.6667, 1.0, 0.509], ["C", 0.8333, 0.3333, 0.509], ["C", 0.0, 0.6667, 0.509], ["C", 0.0, 0.1667, 0.509], ["Si", 0.1667, 0.5, 0.4693], ["Si", 0.3333, 0.8333, 0.4693], ["Si", 0.1667, 1.0, 0.4693], ["Si", 0.3333, 0.3333, 0.4693], ["Si", 0.5, 0.6667, 0.4693], ["Si", 0.5, 0.1667, 0.4693], ["Si", 0.6667, 0.5, 0.4693], ["Si", 0.8333, 0.8333, 0.4693], ["Si", 0.6667, 1.0, 0.4693], ["Si", 0.8333, 0.3333, 0.4693], ["Si", 0.0, 0.6667, 0.4693], ["Si", 0.0, 0.1667, 0.4693], ["C", 0.1667, 0.6667, 0.4561], ["C", 0.3333, 0.0, 0.4561], ["C", 0.1667, 0.1667, 0.4561], ["C", 0.3333, 0.5, 0.4561], ["C", 0.5, 0.8333, 0.4561], ["C", 0.5, 0.3333, 0.4561], ["C", 0.6667, 0.6667, 0.4561], ["C", 0.8333, 0.0, 0.4561], ["C", 0.6667, 0.1667, 0.4561], ["C", 0.8333, 0.5, 0.4561], ["C", 0.0, 0.8333, 0.4561], ["C", 0.0, 0.3333, 0.4561], ["Si", 0.1667, 0.6667, 0.4165], ["Si", 0.3333, 0.0, 0.4165], ["Si", 0.1667, 0.1667, 0.4165], ["Si", 0.3333, 0.5, 0.4165], ["Si", 0.5, 0.8333, 0.4165], ["Si", 0.5, 0.3333, 0.4165], ["Si", 0.6667, 0.6667, 0.4165], ["Si", 0.8333, 0.0, 0.4165], ["Si", 0.6667, 0.1667, 0.4165], ["Si", 0.8333, 0.5, 0.4165], ["Si", 0.0, 0.8333, 0.4165], ["Si", 0.0, 0.3333, 0.4165], ["C", 1.0, 0.5, 0.4034], ["C", 0.1667, 0.8333, 0.4034], ["C", 0.0, 0.0, 0.4034], ["C", 0.1667, 0.3333, 0.4034], ["C", 0.3333, 0.6667, 0.4034], ["C", 0.3333, 0.1667, 0.4034], ["C", 0.5, 0.5, 0.4034], ["C", 0.6667, 0.8333, 0.4034], ["C", 0.5, 1.0, 0.4034], ["C", 0.6667, 0.3333, 0.4034], ["C", 0.8333, 0.6667, 0.4034], ["C", 0.8333, 0.1667, 0.4034], ["Si", 1.0, 0.5, 0.3636], ["Si", 0.1667, 0.8333, 0.3636], ["Si", 0.0, 0.0, 0.3636], ["Si", 0.1667, 0.3333, 0.3636], ["Si", 0.3333, 0.6667, 0.3636], ["Si", 0.3333, 0.1667, 0.3636], ["Si", 0.5, 0.5, 0.3636], ["Si", 0.6667, 0.8333, 0.3636], ["Si", 0.5, 1.0, 0.3636], ["Si", 0.6667, 0.3333, 0.3636], ["Si", 0.8333, 0.6667, 0.3636], ["Si", 0.8333, 0.1667, 0.3636], ["C", 0.1667, 0.6667, 0.3504], ["C", 0.3333, 0.0, 0.3504], ["C", 0.1667, 0.1667, 0.3504], ["C", 0.3333, 0.5, 0.3504], ["C", 0.5, 0.8333, 0.3504], ["C", 0.5, 0.3333, 0.3504], ["C", 0.6667, 0.6667, 0.3504], ["C", 0.8333, 0.0, 0.3504], ["C", 0.6667, 0.1667, 0.3504], ["C", 0.8333, 0.5, 0.3504], ["C", 0.0, 0.8333, 0.3504], ["C", 0.0, 0.3333, 0.3504], ["H", 0.1667, 0.6667, 0.328], ["H", 0.3333, 0.0, 0.328], ["H", 0.1667, 0.1667, 0.328], ["H", 0.3333, 0.5, 0.328], ["H", 0.5, 0.8333, 0.328], ["H", 0.5, 0.3333, 0.328], ["H", 0.6667, 0.6667, 0.328], ["H", 0.8333, 0.0, 0.328], ["H", 0.6667, 0.1667, 0.328], ["H", 0.8333, 0.5, 0.328], ["H", 0.0, 0.8333, 0.328], ["H", 0.0, 0.3333, 0.328], ["Si", 0.9931, 0.4951, 0.9973], ["Si", 0.1647, 0.8421, 0.9996], ["Si", 0.0013, 0.0123, 0.9986], ["Si", 0.1673, 0.3426, 0.0003], ["Si", 0.3375, 0.6732, 0.9999], ["Si", 0.3366, 0.1747, 0.9991], ["Si", 0.4995, 0.5054, 0.9998], ["Si", 0.6702, 0.8392, 0.9987], ["Si", 0.4959, 0.9947, 0.9987], ["Si", 0.6682, 0.3332, 0.0002], ["Si", 0.8338, 0.6702, 0.0009], ["Si", 0.8262, 0.1688, 0.0015], ["C", 0.1635, 0.6683, 0.0102], ["C", 0.334, 0.0046, 0.0124], ["C", 0.1692, 0.1738, 0.0124], ["C", 0.3345, 0.5061, 0.0135], ["C", 0.5018, 0.8355, 0.0135], ["C", 0.5028, 0.3387, 0.0127], ["C", 0.6668, 0.6707, 0.0131], ["C", 0.834, 0.0054, 0.0131], ["C", 0.6587, 0.1643, 0.0138], ["C", 0.8338, 0.5018, 0.0132], ["C", 0.9989, 0.8411, 0.0128], ["C", 0.9968, 0.3351, 0.0133], ["Si", 0.1655, 0.6664, 0.0517], ["Si", 0.3339, 0.0011, 0.0523], ["Si", 0.1669, 0.1676, 0.0523], ["Si", 0.3339, 0.5013, 0.0529], ["Si", 0.5007, 0.8338, 0.0527], ["Si", 0.5007, 0.3342, 0.0525], ["Si", 0.6664, 0.6674, 0.0526], ["Si", 0.8335, 0.0007, 0.0526], ["Si", 0.6645, 0.1657, 0.053], ["Si", 0.8338, 0.5001, 0.0526], ["Si", 0.9998, 0.8351, 0.0525], ["Si", 0.9994, 0.3339, 0.0527], ["C", 0.1667, 0.5, 0.0659], ["C", 0.3333, 0.8333, 0.0659], ["C", 0.1667, 1.0, 0.0659], ["C", 0.3333, 0.3333, 0.0659], ["C", 0.5, 0.6667, 0.0659], ["C", 0.5, 0.1667, 0.0659], ["C", 0.6667, 0.5, 0.0659], ["C", 0.8333, 0.8333, 0.0659], ["C", 0.6667, 1.0, 0.0659], ["C", 0.8333, 0.3333, 0.0659], ["C", 0.0, 0.6667, 0.0659], ["C", 0.0, 0.1667, 0.0659], ["Si", 0.1667, 0.5, 0.1056], ["Si", 0.3333, 0.8333, 0.1056], ["Si", 0.1667, 1.0, 0.1056], ["Si", 0.3333, 0.3333, 0.1056], ["Si", 0.5, 0.6667, 0.1056], ["Si", 0.5, 0.1667, 0.1056], ["Si", 0.6667, 0.5, 0.1056], ["Si", 0.8333, 0.8333, 0.1056], ["Si", 0.6667, 1.0, 0.1056], ["Si", 0.8333, 0.3333, 0.1056], ["Si", 0.0, 0.6667, 0.1056], ["Si", 0.0, 0.1667, 0.1056], ["C", 0.1667, 0.6667, 0.1189], ["C", 0.3333, 0.0, 0.1189], ["C", 0.1667, 0.1667, 0.1189], ["C", 0.3333, 0.5, 0.1189], ["C", 0.5, 0.8333, 0.1189], ["C", 0.5, 0.3333, 0.1189], ["C", 0.6667, 0.6667, 0.1189], ["C", 0.8333, 0.0, 0.1189], ["C", 0.6667, 0.1667, 0.1189], ["C", 0.8333, 0.5, 0.1189], ["C", 0.0, 0.8333, 0.1189], ["C", 0.0, 0.3333, 0.1189], ["Si", 0.1667, 0.6667, 0.1585], ["Si", 0.3333, 0.0, 0.1585], ["Si", 0.1667, 0.1667, 0.1585], ["Si", 0.3333, 0.5, 0.1585], ["Si", 0.5, 0.8333, 0.1585], ["Si", 0.5, 0.3333, 0.1585], ["Si", 0.6667, 0.6667, 0.1585], ["Si", 0.8333, 0.0, 0.1585], ["Si", 0.6667, 0.1667, 0.1585], ["Si", 0.8333, 0.5, 0.1585], ["Si", 0.0, 0.8333, 0.1585], ["Si", 0.0, 0.3333, 0.1585], ["C", 1.0, 0.5, 0.1716], ["C", 0.1667, 0.8333, 0.1716], ["C", 0.0, 0.0, 0.1716], ["C", 0.1667, 0.3333, 0.1716], ["C", 0.3333, 0.6667, 0.1716], ["C", 0.3333, 0.1667, 0.1716], ["C", 0.5, 0.5, 0.1716], ["C", 0.6667, 0.8333, 0.1716], ["C", 0.5, 1.0, 0.1716], ["C", 0.6667, 0.3333, 0.1716], ["C", 0.8333, 0.6667, 0.1716], ["C", 0.8333, 0.1667, 0.1716], ["Si", 1.0, 0.5, 0.2113], ["Si", 0.1667, 0.8333, 0.2113], ["Si", 0.0, 0.0, 0.2113], ["Si", 0.1667, 0.3333, 0.2113], ["Si", 0.3333, 0.6667, 0.2113], ["Si", 0.3333, 0.1667, 0.2113], ["Si", 0.5, 0.5, 0.2113], ["Si", 0.6667, 0.8333, 0.2113], ["Si", 0.5, 1.0, 0.2113], ["Si", 0.6667, 0.3333, 0.2113], ["Si", 0.8333, 0.6667, 0.2113], ["Si", 0.8333, 0.1667, 0.2113], ["C", 0.1667, 0.6667, 0.2245], ["C", 0.3333, 0.0, 0.2245], ["C", 0.1667, 0.1667, 0.2245], ["C", 0.3333, 0.5, 0.2245], ["C", 0.5, 0.8333, 0.2245], ["C", 0.5, 0.3333, 0.2245], ["C", 0.6667, 0.6667, 0.2245], ["C", 0.8333, 0.0, 0.2245], ["C", 0.6667, 0.1667, 0.2245], ["C", 0.8333, 0.5, 0.2245], ["C", 0.0, 0.8333, 0.2245], ["C", 0.0, 0.3333, 0.2245], ["H", 0.1667, 0.6667, 0.247], ["H", 0.3333, 0.0, 0.247], ["H", 0.1667, 0.1667, 0.247], ["H", 0.3333, 0.5, 0.247], ["H", 0.5, 0.8333, 0.247], ["H", 0.5, 0.3333, 0.247], ["H", 0.6667, 0.6667, 0.247], ["H", 0.8333, 0.0, 0.247], ["H", 0.6667, 0.1667, 0.247], ["H", 0.8333, 0.5, 0.247], ["H", 0.0, 0.8333, 0.247], ["H", 0.0, 0.3333, 0.247], ["Zn", 0.8743, 0.8077, 0.8323], ["O", 0.3152, 0.5019, 0.6546], ["O", 0.1347, 0.3248, 0.7058], ["O", 0.0349, 0.8074, 0.918], ["O", 0.3554, 0.6844, 0.9652], ["O", 0.5666, 0.9155, 0.9179], ["Zn", 0.5141, 0.0094, 0.8454], ["Si", 0.7937, 0.2285, 0.7436], ["O", 0.173, 0.3689, 0.9669], ["Si", 0.7299, 0.474, 0.7257], ["Si", 0.1264, 0.3432, 0.7398], ["O", 0.7997, 0.3319, 0.6596], ["O", 0.7802, 0.8158, 0.709], ["Zn", 0.3395, 0.8431, 0.6259], ["O", 0.2396, 0.9582, 0.8039], ["O", 0.5014, 0.0899, 0.6881], ["O", 0.8542, 0.0116, 0.7684], ["Si", 0.1864, 0.7267, 0.7258], ["Si", 0.736, 0.2458, 0.8057], ["O", 0.8009, 0.1755, 0.9678], ["Zn", 0.6648, 0.5017, 0.9512], ["O", 0.0213, 0.0396, 0.6975], ["Si", 0.3442, 0.2156, 0.9314], ["Zn", 0.9139, 0.7574, 0.7319], ["Si", 0.7642, 0.5441, 0.7921], ["Zn", 0.6928, 0.1163, 0.6828], ["O", 0.8419, 0.7291, 0.8689], ["Zn", 0.4832, 0.2646, 0.6879], ["O", 0.6109, 0.5156, 0.8043], ["O", 0.2926, 0.826, 0.9249], ["O", 0.0051, 0.0046, 0.6086], ["Si", 0.8619, 0.9351, 0.6826], ["O", 0.5507, 0.7225, 0.7589], ["O", 0.3477, 0.19, 0.9651], ["O", 0.8986, 0.2321, 0.9236], ["Si", 0.0217, 0.0581, 0.77], ["O", 0.1831, 0.3418, 0.6083], ["Zn", 0.3393, 0.499, 0.9411], ["O", 0.5026, 0.0026, 0.6093], ["O", 0.579, 0.4412, 0.712], ["O", 0.7373, 0.0879, 0.7238], ["O", 0.1278, 0.5995, 0.7018], ["O", 0.6874, 0.8277, 0.61], ["O", 0.4806, 0.9629, 0.9646], ["O", 0.4984, 0.4787, 0.6066], ["O", 0.6368, 0.6716, 0.6524], ["O", 0.8107, 0.8659, 0.9126], ["Zn", 0.3017, 0.6269, 0.6812], ["Zn", 0.9325, 0.4782, 0.686], ["Si", 0.6561, 0.3997, 0.9007], ["O", 0.9711, 0.3303, 0.7467], ["Zn", 0.8205, 0.033, 0.811], ["O", 0.2934, 0.1974, 0.7058], ["Zn", 0.8999, 0.8398, 0.9454], ["O", 0.8515, 0.2122, 0.8196], ["Si", 0.773, 0.7703, 0.6314], ["O", 0.5031, 0.3565, 0.6538], ["O", 0.258, 0.2978, 0.9224], ["O", 0.8992, 0.703, 0.8], ["O", 0.9667, 0.4622, 0.9629], ["O", 0.069, 0.7091, 0.7485], ["O", 0.2628, 0.0519, 0.919], ["O", 0.9644, 0.4793, 0.6103], ["O", 0.682, 0.8511, 0.965], ["Si", 0.1916, 0.8903, 0.9329], ["O", 0.0647, 0.0693, 0.8025], ["O", 0.6859, 0.5674, 0.9099], ["Zn", 0.0958, 0.8019, 0.7849], ["O", 0.0779, 0.9554, 0.847], ["O", 0.8264, 0.6843, 0.6104], ["O", 0.8358, 0.198, 0.611], ["O", 0.169, 0.8387, 0.6092], ["Si", 0.3447, 0.9515, 0.6795], ["O", 0.1703, 0.2199, 0.6573], ["Zn", 0.604, 0.6129, 0.6912], ["O", 0.6867, 0.336, 0.9656], ["Zn", 0.0396, 0.8789, 0.8827], ["O", 0.7069, 0.1887, 0.7727], ["O", 0.899, 0.8617, 0.6553], ["O", 0.3562, 0.1932, 0.608], ["Zn", 0.6016, 0.6874, 0.7962], ["O", 0.3931, 0.6691, 0.9158], ["O", 0.36, 0.8193, 0.6663], ["Si", 0.1586, 0.2005, 0.6909], ["O", 0.2579, 0.002, 0.6605], ["O", 0.4472, 0.8521, 0.8667], ["O", 0.6442, 0.3385, 0.6078], ["O", 0.335, 0.7517, 0.74], ["O", 0.5066, 0.3028, 0.9186], ["O", 0.3452, 0.6735, 0.6086], ["Zn", 0.201, 0.0279, 0.727], ["O", 0.1318, 0.2087, 0.7543], ["Si", 0.7332, 0.7227, 0.8929], ["Zn", 0.7604, 0.0129, 0.9369], ["Zn", 0.1319, 0.9799, 0.6319], ["O", 0.7798, 0.0117, 0.6706], ["O", 0.7593, 0.5517, 0.7566], ["O", 0.6403, 0.3763, 0.868], ["Zn", 0.7104, 0.9059, 0.7394], ["O", 0.5807, 0.1671, 0.8226], ["O", 0.0466, 0.9371, 0.753], ["O", 0.2429, 0.8863, 0.7096], ["Si", 0.4041, 0.6451, 0.7399], ["O", 0.7509, 0.3331, 0.7248], ["O", 0.4971, 0.505, 0.9654], ["O", 0.1612, 0.8683, 0.9661], ["O", 0.7799, 0.3818, 0.9174], ["O", 0.2697, 0.4892, 0.7502], ["O", 0.8345, 0.6672, 0.9666], ["Si", 0.5012, 0.3345, 0.6216], ["O", 0.8575, 0.5935, 0.7053], ["O", 0.5951, 0.7246, 0.879], ["O", 0.4486, 0.6382, 0.7077], ["O", 0.7212, 0.8403, 0.8195], ["O", 0.0021, 0.0294, 0.964], ["O", 0.7948, 0.4184, 0.8022], ["Si", 0.1797, 0.36, 0.6416], ["Zn", 0.5137, 0.3172, 0.8378], ["Si", 0.4241, 0.8212, 0.9416], ["O", 0.0378, 0.3674, 0.65], ["Si", 0.836, 0.3208, 0.945], ["O", 0.3176, 0.21, 0.8309], ["Zn", 0.4705, 0.6256, 0.6294], ["Si", 0.4988, 0.7889, 0.8923], ["Zn", 0.0608, 0.2229, 0.9391], ["Si", 0.1909, 0.0551, 0.8222], ["Si", 0.8957, 0.3387, 0.6318]]}, "structure_after_r2scan": {"lattice_angstrom": [[9.228, 5.328, 0.0], [-9.228, 5.328, 0.0], [0.0, 0.0, 47.664]], "sites_fractional": [["Si", 0.9955, 0.4956, 0.5762], ["Si", 0.1656, 0.8324, 0.5752], ["Si", 0.0025, 0.0004, 0.5757], ["Si", 0.1692, 0.3322, 0.574], ["Si", 0.3352, 0.666, 0.5744], ["Si", 0.3357, 0.1667, 0.5738], ["Si", 0.5005, 0.496, 0.572], ["Si", 0.6711, 0.8334, 0.5753], ["Si", 0.5024, 0.0007, 0.5763], ["Si", 0.665, 0.3327, 0.5739], ["Si", 0.8334, 0.6681, 0.5753], ["Si", 0.8342, 0.1687, 0.5761], ["C", 0.1648, 0.6635, 0.563], ["C", 0.3339, 0.999, 0.562], ["C", 0.1683, 0.1661, 0.5616], ["C", 0.3345, 0.4995, 0.5613], ["C", 0.5035, 0.8335, 0.5623], ["C", 0.5004, 0.3313, 0.5598], ["C", 0.667, 0.666, 0.5615], ["C", 0.835, 0.0021, 0.563], ["C", 0.6685, 0.1676, 0.5623], ["C", 0.8331, 0.5008, 0.5625], ["C", 0.9996, 0.8325, 0.5619], ["C", 0.0014, 0.3331, 0.5624], ["Si", 0.1657, 0.6657, 0.5226], ["Si", 0.3333, 0.9998, 0.5224], ["Si", 0.1667, 0.166, 0.5221], ["Si", 0.3334, 0.5, 0.5217], ["Si", 0.5011, 0.8337, 0.5225], ["Si", 0.4999, 0.3325, 0.5211], ["Si", 0.6669, 0.6669, 0.5219], ["Si", 0.8334, 0.0006, 0.5227], ["Si", 0.6668, 0.1665, 0.5224], ["Si", 0.8336, 0.5005, 0.5224], ["Si", 1.0, 0.8331, 0.5224], ["Si", 0.0, 0.3332, 0.5224], ["C", 0.1667, 0.5, 0.509], ["C", 0.3333, 0.8333, 0.509], ["C", 0.1667, 1.0, 0.509], ["C", 0.3333, 0.3333, 0.509], ["C", 0.5, 0.6667, 0.509], ["C", 0.5, 0.1667, 0.509], ["C", 0.6667, 0.5, 0.509], ["C", 0.8333, 0.8333, 0.509], ["C", 0.6667, 1.0, 0.509], ["C", 0.8333, 0.3333, 0.509], ["C", 0.0, 0.6667, 0.509], ["C", 0.0, 0.1667, 0.509], ["Si", 0.1667, 0.5, 0.4693], ["Si", 0.3333, 0.8333, 0.4693], ["Si", 0.1667, 1.0, 0.4693], ["Si", 0.3333, 0.3333, 0.4693], ["Si", 0.5, 0.6667, 0.4693], ["Si", 0.5, 0.1667, 0.4693], ["Si", 0.6667, 0.5, 0.4693], ["Si", 0.8333, 0.8333, 0.4693], ["Si", 0.6667, 1.0, 0.4693], ["Si", 0.8333, 0.3333, 0.4693], ["Si", 0.0, 0.6667, 0.4693], ["Si", 0.0, 0.1667, 0.4693], ["C", 0.1667, 0.6667, 0.4561], ["C", 0.3333, 0.0, 0.4561], ["C", 0.1667, 0.1667, 0.4561], ["C", 0.3333, 0.5, 0.4561], ["C", 0.5, 0.8333, 0.4561], ["C", 0.5, 0.3333, 0.4561], ["C", 0.6667, 0.6667, 0.4561], ["C", 0.8333, 0.0, 0.4561], ["C", 0.6667, 0.1667, 0.4561], ["C", 0.8333, 0.5, 0.4561], ["C", 0.0, 0.8333, 0.4561], ["C", 0.0, 0.3333, 0.4561], ["Si", 0.1667, 0.6667, 0.4165], ["Si", 0.3333, 0.0, 0.4165], ["Si", 0.1667, 0.1667, 0.4165], ["Si", 0.3333, 0.5, 0.4165], ["Si", 0.5, 0.8333, 0.4165], ["Si", 0.5, 0.3333, 0.4165], ["Si", 0.6667, 0.6667, 0.4165], ["Si", 0.8333, 0.0, 0.4165], ["Si", 0.6667, 0.1667, 0.4165], ["Si", 0.8333, 0.5, 0.4165], ["Si", 0.0, 0.8333, 0.4165], ["Si", 0.0, 0.3333, 0.4165], ["C", 1.0, 0.5, 0.4034], ["C", 0.1667, 0.8333, 0.4034], ["C", 0.0, 0.0, 0.4034], ["C", 0.1667, 0.3333, 0.4034], ["C", 0.3333, 0.6667, 0.4034], ["C", 0.3333, 0.1667, 0.4034], ["C", 0.5, 0.5, 0.4034], ["C", 0.6667, 0.8333, 0.4034], ["C", 0.5, 1.0, 0.4034], ["C", 0.6667, 0.3333, 0.4034], ["C", 0.8333, 0.6667, 0.4034], ["C", 0.8333, 0.1667, 0.4034], ["Si", 1.0, 0.5, 0.3636], ["Si", 0.1667, 0.8333, 0.3636], ["Si", 0.0, 0.0, 0.3636], ["Si", 0.1667, 0.3333, 0.3636], ["Si", 0.3333, 0.6667, 0.3636], ["Si", 0.3333, 0.1667, 0.3636], ["Si", 0.5, 0.5, 0.3636], ["Si", 0.6667, 0.8333, 0.3636], ["Si", 0.5, 1.0, 0.3636], ["Si", 0.6667, 0.3333, 0.3636], ["Si", 0.8333, 0.6667, 0.3636], ["Si", 0.8333, 0.1667, 0.3636], ["C", 0.1667, 0.6667, 0.3504], ["C", 0.3333, 0.0, 0.3504], ["C", 0.1667, 0.1667, 0.3504], ["C", 0.3333, 0.5, 0.3504], ["C", 0.5, 0.8333, 0.3504], ["C", 0.5, 0.3333, 0.3504], ["C", 0.6667, 0.6667, 0.3504], ["C", 0.8333, 0.0, 0.3504], ["C", 0.6667, 0.1667, 0.3504], ["C", 0.8333, 0.5, 0.3504], ["C", 0.0, 0.8333, 0.3504], ["C", 0.0, 0.3333, 0.3504], ["H", 0.1667, 0.6667, 0.328], ["H", 0.3333, 0.0, 0.328], ["H", 0.1667, 0.1667, 0.328], ["H", 0.3333, 0.5, 0.328], ["H", 0.5, 0.8333, 0.328], ["H", 0.5, 0.3333, 0.328], ["H", 0.6667, 0.6667, 0.328], ["H", 0.8333, 0.0, 0.328], ["H", 0.6667, 0.1667, 0.328], ["H", 0.8333, 0.5, 0.328], ["H", 0.0, 0.8333, 0.328], ["H", 0.0, 0.3333, 0.328], ["Si", 0.9918, 0.4884, 0.9971], ["Si", 0.1665, 0.8351, 0.9995], ["Si", 0.9983, 0.0029, 0.9988], ["Si", 0.1674, 0.3371, 0.0], ["Si", 0.3377, 0.6681, 0.0003], ["Si", 0.336, 0.1692, 0.9998], ["Si", 0.497, 0.4999, 0.0], ["Si", 0.6627, 0.8352, 0.0002], ["Si", 0.4994, 0.9983, 0.0009], ["Si", 0.6644, 0.3319, 0.0007], ["Si", 0.8332, 0.6662, 0.001], ["Si", 0.8259, 0.1661, 0.0015], ["C", 0.1632, 0.6629, 0.01], ["C", 0.3325, 0.0001, 0.0128], ["C", 0.1666, 0.1676, 0.012], ["C", 0.3328, 0.5013, 0.0136], ["C", 0.4985, 0.8334, 0.0147], ["C", 0.4987, 0.3346, 0.0136], ["C", 0.6655, 0.668, 0.0127], ["C", 0.8318, 0.0005, 0.0127], ["C", 0.6617, 0.1651, 0.0145], ["C", 0.8343, 0.4994, 0.0132], ["C", 0.0005, 0.8361, 0.0125], ["C", 0.9974, 0.3307, 0.0132], ["Si", 0.1653, 0.6652, 0.0517], ["Si", 0.3333, 0.0001, 0.0526], ["Si", 0.1665, 0.1666, 0.0522], ["Si", 0.3335, 0.5002, 0.0529], ["Si", 0.4999, 0.8332, 0.0534], ["Si", 0.4997, 0.3336, 0.0528], ["Si", 0.666, 0.6667, 0.0526], ["Si", 0.8332, 0.9999, 0.0526], ["Si", 0.6653, 0.1662, 0.0533], ["Si", 0.8341, 0.4997, 0.0526], ["Si", 0.0003, 0.8342, 0.0525], ["Si", 0.9995, 0.3332, 0.0527], ["C", 0.1667, 0.5, 0.0659], ["C", 0.3333, 0.8333, 0.0659], ["C", 0.1667, 1.0, 0.0659], ["C", 0.3333, 0.3333, 0.0659], ["C", 0.5, 0.6667, 0.0659], ["C", 0.5, 0.1667, 0.0659], ["C", 0.6667, 0.5, 0.0659], ["C", 0.8333, 0.8333, 0.0659], ["C", 0.6667, 1.0, 0.0659], ["C", 0.8333, 0.3333, 0.0659], ["C", 0.0, 0.6667, 0.0659], ["C", 0.0, 0.1667, 0.0659], ["Si", 0.1667, 0.5, 0.1056], ["Si", 0.3333, 0.8333, 0.1056], ["Si", 0.1667, 1.0, 0.1056], ["Si", 0.3333, 0.3333, 0.1056], ["Si", 0.5, 0.6667, 0.1056], ["Si", 0.5, 0.1667, 0.1056], ["Si", 0.6667, 0.5, 0.1056], ["Si", 0.8333, 0.8333, 0.1056], ["Si", 0.6667, 1.0, 0.1056], ["Si", 0.8333, 0.3333, 0.1056], ["Si", 0.0, 0.6667, 0.1056], ["Si", 0.0, 0.1667, 0.1056], ["C", 0.1667, 0.6667, 0.1189], ["C", 0.3333, 0.0, 0.1189], ["C", 0.1667, 0.1667, 0.1189], ["C", 0.3333, 0.5, 0.1189], ["C", 0.5, 0.8333, 0.1189], ["C", 0.5, 0.3333, 0.1189], ["C", 0.6667, 0.6667, 0.1189], ["C", 0.8333, 0.0, 0.1189], ["C", 0.6667, 0.1667, 0.1189], ["C", 0.8333, 0.5, 0.1189], ["C", 0.0, 0.8333, 0.1189], ["C", 0.0, 0.3333, 0.1189], ["Si", 0.1667, 0.6667, 0.1585], ["Si", 0.3333, 0.0, 0.1585], ["Si", 0.1667, 0.1667, 0.1585], ["Si", 0.3333, 0.5, 0.1585], ["Si", 0.5, 0.8333, 0.1585], ["Si", 0.5, 0.3333, 0.1585], ["Si", 0.6667, 0.6667, 0.1585], ["Si", 0.8333, 0.0, 0.1585], ["Si", 0.6667, 0.1667, 0.1585], ["Si", 0.8333, 0.5, 0.1585], ["Si", 0.0, 0.8333, 0.1585], ["Si", 0.0, 0.3333, 0.1585], ["C", 1.0, 0.5, 0.1716], ["C", 0.1667, 0.8333, 0.1716], ["C", 0.0, 0.0, 0.1716], ["C", 0.1667, 0.3333, 0.1716], ["C", 0.3333, 0.6667, 0.1716], ["C", 0.3333, 0.1667, 0.1716], ["C", 0.5, 0.5, 0.1716], ["C", 0.6667, 0.8333, 0.1716], ["C", 0.5, 1.0, 0.1716], ["C", 0.6667, 0.3333, 0.1716], ["C", 0.8333, 0.6667, 0.1716], ["C", 0.8333, 0.1667, 0.1716], ["Si", 1.0, 0.5, 0.2113], ["Si", 0.1667, 0.8333, 0.2113], ["Si", 0.0, 0.0, 0.2113], ["Si", 0.1667, 0.3333, 0.2113], ["Si", 0.3333, 0.6667, 0.2113], ["Si", 0.3333, 0.1667, 0.2113], ["Si", 0.5, 0.5, 0.2113], ["Si", 0.6667, 0.8333, 0.2113], ["Si", 0.5, 1.0, 0.2113], ["Si", 0.6667, 0.3333, 0.2113], ["Si", 0.8333, 0.6667, 0.2113], ["Si", 0.8333, 0.1667, 0.2113], ["C", 0.1667, 0.6667, 0.2245], ["C", 0.3333, 0.0, 0.2245], ["C", 0.1667, 0.1667, 0.2245], ["C", 0.3333, 0.5, 0.2245], ["C", 0.5, 0.8333, 0.2245], ["C", 0.5, 0.3333, 0.2245], ["C", 0.6667, 0.6667, 0.2245], ["C", 0.8333, 0.0, 0.2245], ["C", 0.6667, 0.1667, 0.2245], ["C", 0.8333, 0.5, 0.2245], ["C", 0.0, 0.8333, 0.2245], ["C", 0.0, 0.3333, 0.2245], ["H", 0.1667, 0.6667, 0.247], ["H", 0.3333, 0.0, 0.247], ["H", 0.1667, 0.1667, 0.247], ["H", 0.3333, 0.5, 0.247], ["H", 0.5, 0.8333, 0.247], ["H", 0.5, 0.3333, 0.247], ["H", 0.6667, 0.6667, 0.247], ["H", 0.8333, 0.0, 0.247], ["H", 0.6667, 0.1667, 0.247], ["H", 0.8333, 0.5, 0.247], ["H", 0.0, 0.8333, 0.247], ["H", 0.0, 0.3333, 0.247], ["Zn", 0.8669, 0.7671, 0.833], ["O", 0.3232, 0.4868, 0.6541], ["O", 0.1341, 0.3017, 0.7067], ["O", 0.0727, 0.7633, 0.9156], ["O", 0.3714, 0.6818, 0.9662], ["O", 0.5804, 0.8609, 0.919], ["Zn", 0.5353, 0.961, 0.846], ["Si", 0.7977, 0.2051, 0.7437], ["O", 0.1757, 0.355, 0.9662], ["Si", 0.7303, 0.4465, 0.7243], ["Si", 0.1291, 0.3185, 0.7408], ["O", 0.7997, 0.3106, 0.6594], ["O", 0.7914, 0.799, 0.7103], ["Zn", 0.3383, 0.8368, 0.625], ["O", 0.2406, 0.9183, 0.8016], ["O", 0.5024, 0.0634, 0.6881], ["O", 0.8584, 0.9809, 0.7695], ["Si", 0.1862, 0.7011, 0.7245], ["Si", 0.7371, 0.2178, 0.8054], ["O", 0.8028, 0.1675, 0.9675], ["Zn", 0.6638, 0.4953, 0.9523], ["O", 0.0257, 0.02, 0.6967], ["Si", 0.3537, 0.1878, 0.9319], ["Zn", 0.9124, 0.7307, 0.7309], ["Si", 0.7529, 0.5166, 0.7907], ["Zn", 0.6968, 0.0951, 0.6828], ["O", 0.8514, 0.6891, 0.8696], ["Zn", 0.4797, 0.2314, 0.6856], ["O", 0.6083, 0.5106, 0.8011], ["O", 0.3439, 0.8203, 0.928], ["O", 0.004, 0.9983, 0.6094], ["Si", 0.8628, 0.9106, 0.6832], ["O", 0.5521, 0.7056, 0.7578], ["O", 0.3463, 0.172, 0.9657], ["O", 0.9231, 0.1995, 0.9243], ["Si", 0.0268, 0.0295, 0.7703], ["O", 0.1816, 0.3334, 0.6081], ["Zn", 0.3381, 0.4802, 0.9398], ["O", 0.5034, 0.9991, 0.6098], ["O", 0.5775, 0.4048, 0.7105], ["O", 0.7443, 0.0652, 0.724], ["O", 0.1286, 0.5762, 0.7003], ["O", 0.6863, 0.8209, 0.6103], ["O", 0.4958, 0.9782, 0.9666], ["O", 0.4981, 0.4751, 0.607], ["O", 0.6353, 0.6629, 0.6519], ["O", 0.8352, 0.8285, 0.9151], ["Zn", 0.3053, 0.6087, 0.6808], ["Zn", 0.9359, 0.4587, 0.6847], ["Si", 0.6673, 0.3624, 0.903], ["O", 0.9743, 0.3051, 0.7483], ["Zn", 0.8395, 0.0207, 0.8122], ["O", 0.2953, 0.1785, 0.7052], ["Zn", 0.9608, 0.8218, 0.9442], ["O", 0.8695, 0.2031, 0.817], ["Si", 0.7728, 0.761, 0.6311], ["O", 0.5038, 0.3522, 0.6546], ["O", 0.2699, 0.2695, 0.9218], ["O", 0.8964, 0.6691, 0.7995], ["O", 0.9699, 0.4471, 0.9625], ["O", 0.067, 0.6779, 0.7471], ["O", 0.272, 0.0227, 0.9199], ["O", 0.9648, 0.4699, 0.6107], ["O", 0.6468, 0.851, 0.9659], ["Si", 0.2241, 0.8627, 0.9324], ["O", 0.0747, 0.0403, 0.8028], ["O", 0.7014, 0.5323, 0.9109], ["Zn", 0.0897, 0.764, 0.7838], ["O", 0.0788, 0.9041, 0.8455], ["O", 0.8247, 0.6754, 0.61], ["O", 0.839, 0.1876, 0.6109], ["O", 0.1664, 0.8321, 0.6095], ["Si", 0.3438, 0.9286, 0.679], ["O", 0.1714, 0.2072, 0.6571], ["Zn", 0.5614, 0.5357, 0.6835], ["O", 0.6694, 0.3333, 0.9672], ["Zn", 0.0567, 0.8169, 0.88], ["O", 0.7069, 0.1617, 0.7725], ["O", 0.9002, 0.8414, 0.6553], ["O", 0.3564, 0.19, 0.6087], ["Zn", 0.6129, 0.6869, 0.7954], ["O", 0.3684, 0.5921, 0.9075], ["O", 0.3579, 0.7981, 0.6652], ["Si", 0.1601, 0.1819, 0.6905], ["O", 0.2616, 0.9878, 0.6606], ["O", 0.4527, 0.8092, 0.8679], ["O", 0.6443, 0.3352, 0.6084], ["O", 0.3357, 0.7237, 0.7376], ["O", 0.5138, 0.2656, 0.9185], ["O", 0.3401, 0.6655, 0.6088], ["Zn", 0.1981, 0.0049, 0.7255], ["O", 0.134, 0.183, 0.7551], ["Si", 0.7486, 0.6893, 0.8944], ["Zn", 0.7908, 0.976, 0.9352], ["Zn", 0.1328, 0.972, 0.632], ["O", 0.7793, 0.9865, 0.6714], ["O", 0.7581, 0.5229, 0.7552], ["O", 0.6555, 0.3355, 0.87], ["Zn", 0.7163, 0.8828, 0.7391], ["O", 0.5899, 0.1196, 0.8243], ["O", 0.0518, 0.9109, 0.7527], ["O", 0.2419, 0.8624, 0.7088], ["Si", 0.4066, 0.6182, 0.7387], ["O", 0.7572, 0.3089, 0.7246], ["O", 0.4957, 0.499, 0.9656], ["O", 0.1628, 0.8467, 0.9647], ["O", 0.7888, 0.3381, 0.9185], ["O", 0.2733, 0.4649, 0.7508], ["O", 0.8337, 0.6643, 0.9669], ["Si", 0.5018, 0.3326, 0.6216], ["O", 0.8568, 0.5672, 0.7042], ["O", 0.6148, 0.6972, 0.8811], ["O", 0.4462, 0.6005, 0.7066], ["O", 0.732, 0.8281, 0.8214], ["O", 0.9911, 0.0043, 0.9635], ["O", 0.7651, 0.3818, 0.803], ["Si", 0.1824, 0.3483, 0.6412], ["Zn", 0.5065, 0.2438, 0.8458], ["Si", 0.4813, 0.8372, 0.9489], ["O", 0.0421, 0.3587, 0.6502], ["Si", 0.8685, 0.2972, 0.9435], ["O", 0.3228, 0.1566, 0.8333], ["Zn", 0.4731, 0.6287, 0.6283], ["Si", 0.4929, 0.7343, 0.8936], ["Zn", 0.086, 0.1938, 0.9401], ["Si", 0.1933, 0.0097, 0.8217], ["Si", 0.8988, 0.3272, 0.6314]]}, "definitions": "The barrier for holes is the channel's valence edge less the insulator's, and that for electrons is the insulator's conduction edge less the channel's. By our own rule, the glass's valence edge passes over one filled level for every 20 anions, which in oxides usually puts it 0.2 to 0.7 eV under the highest, and with nitrogen can put it further. Its conduction edge passes over up to as many empty levels that are spread over fewer than ten atoms.", "run_times": ["r²SCAN and HSE06 on the channel's crystal (8 atoms): 8 s on 16 vCPUs (Intel Xeon).", "melt, quench and vibrations of the glass with PET-MAD, 6 runs (125 atoms): 3,108 to 3,259 s each on 4 vCPUs (AMD EPYC).", "r²SCAN relaxation of the glass in the DFT code, 6 runs (125 atoms): 172 to 608 s each on 16 vCPUs (AMD EPYC, Intel Xeon).", "levels of the glass in the DFT code, once with HSE06 and twice with dielectric-dependent PBE0, 6 runs (125 atoms): 510 to 662 s each on 16 vCPUs (AMD EPYC, Intel Xeon).", "melt and quench of the insulator on the channel with PET-MAD, 10 runs (295 atoms): 763 to 2,133 s each on 16 vCPUs (AMD EPYC, Intel Xeon).", "r²SCAN relaxation of the stack in the DFT code, 10 runs (391 atoms): 216 to 434 s each on 16 vCPUs (Intel Xeon)."]}